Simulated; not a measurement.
{"formula": "MgTi4O8", "space_group": "P1", "property": "refractive index and optical absorption", "method": {"name": "r²SCAN+U by independent particles, moved to HSE06's gap, without excitons, local fields, phonons or spin–orbit coupling", "program": "dft", "known_error": "We have no test on magnets, and in our tests on 54 other crystals with direct gaps over 1.2 eV, it missed the refractive index measured below the gap by 3% on average."}, "notes": ["In a magnet one shift for all transitions is crude, and those within an ion's own shell, which colour many such crystals, are missing.", "HSE06 can hold up moments and open a false gap in a compound that is really a metal, as many with one d electron or a mixed valence are.", "The onsets share the error of HSE06's gap. In our tests on seven magnetic oxides of Ti or V, HSE06's gap was 0.9 to 2.2 eV wider than the measured one.", "Coordinates of k are in the reciprocal axes of the conventional cell.", "The remaining notes are on the crystal's structure and ground state.", "r²SCAN+U can choose the wrong magnetic order, or give one to a crystal that really has none.", "A U can give moments to a compound with one d electron that really has none, as it does the metal SrVO₃, and VO₂, whose ions really pair.", "With a U, an order of the d orbitals can distort a crystal far more than it really does."], "caution": "The crystal's structure or ground state is in some doubt; see the notes after the results.", "values": {"refractive_index_at_long_wavelengths": 2.38, "electronic_permittivity": 5.64, "refractive_index_at_589_nm": 2.21, "refractive_index_at_589_nm_by_polarisation": {"at 5° from b": 1.38, "at 14° from a": 2.4, "nearly perpendicular to the ab plane": 2.73}, "birefringence_at_long_wavelengths": 0.326, "birefringence_at_589_nm": 1.35, "abbe_number": null, "onset_of_direct_absorption_at_1_per_μm_eV": 1.57, "onset_above_band_gap_eV": 0.05, "onset_of_direct_absorption_at_10_per_μm_eV": 1.6, "direct_absorption_at_589_nm_per_μm": 17, "efficiency_of_an_ideal_solar_cell_0.5_μm_thick_by_direct_absorption_percent": 29.7}, "structure": {"cell": {"a": 6.582, "b": 7.713, "c": 7.759, "alpha": 60.29, "beta": 67.76, "gamma": 72.56}, "sites": [["Mg", "1a", 0, 0, 0], ["Mg", "1a", 0.0014, 0.5041, 0.0028], ["Ti", "1a", 0.0609, 0.3903, 0.6934], ["Ti", "1a", 0.0616, 0.8926, 0.6878], ["Ti", "1a", 0.2577, 0.2881, 0.2953], ["Ti", "1a", 0.2649, 0.7902, 0.2905], ["Ti", "1a", 0.4539, 0.0349, 0.7014], ["Ti", "1a", 0.4573, 0.5322, 0.7046], ["Ti", "1a", 0.839, 0.1258, 0.3359], ["Ti", "1a", 0.8403, 0.6284, 0.3346], ["O", "1a", 0.1029, 0.1394, 0.685], ["O", "1a", 0.1162, 0.6227, 0.689], ["O", "1a", 0.1757, 0.5254, 0.3674], ["O", "1a", 0.1792, 0.0256, 0.3592], ["O", "1a", 0.3259, 0.4077, 0.0231], ["O", "1a", 0.3273, 0.9108, 0.0148], ["O", "1a", 0.3761, 0.8153, 0.7021], ["O", "1a", 0.3773, 0.2959, 0.7036], ["O", "1a", 0.5105, 0.1807, 0.3846], ["O", "1a", 0.5139, 0.6806, 0.3752], ["O", "1a", 0.7572, 0.9847, 0.6502], ["O", "1a", 0.7689, 0.4906, 0.6488], ["O", "1a", 0.9155, 0.3684, 0.308], ["O", "1a", 0.9158, 0.8732, 0.304], ["O", "1a", 0.9298, 0.7692, 0.0027], ["O", "1a", 0.9376, 0.273, 0.9924]], "relaxed_in": "r²SCAN+U (U = 1.4 eV on Ti)", "starting_structure": "a calculated one from the Materials Project"}, "ground_state": {"method": "r²SCAN+U", "program": "dft", "energy_above_hull_meV_per_atom": 107, "magnetic_order": "ferrimagnetic", "kind_of_order_is_decided_in_this_method": false}, "notes_on_the_results": {"notes": ["Every transition is moved up by 0.73 eV, which makes the least direct gap 1.57 eV, as in HSE06. The band gap in HSE06 is 1.52 eV, and without a phonon or the flip of a spin nothing is absorbed between the two.", "The transition across r²SCAN+U's least direct gap, at the zone-boundary point k = (0.5, 0.5, 0), is weak: its Kane energy 2|p|²/m is 0.28 eV, as a mean over polarisations. No transition at that point up to 3.0 eV higher has a mean Kane energy of 1 eV. But absorption is strong just above that gap, so the transition across the least direct gap doesn't describe the edge.", "Some polarisation reaches 1 per μm at 1.57 eV, and at 1.71 eV all of them do, a spread of 0.14 eV. The first polarisation lies along b and the last nearly perpendicular to the bc plane, 89° apart.", "Up to 9 eV, the mean ε₂, smoothed, has peaks of 5.4 at 1.7 eV and 5.7 at 5.8 eV.", "Light of 589 nm lies above the direct gap, so the index there is the real part of a complex one, which we haven't tested and which can change fast with the wavelength. The mean index doesn't rise from 656 nm to 486, where it is 2.27 and 1.75, so it has no Abbe number.", "Sunlight (AM1.5G) offers 28.3 mA/cm² above the band gap of 1.52 eV, of which a film 500 nm thick on a mirror, with no reflection at its front, absorbs 26.4 by direct transitions. With only the radiative loss of a perfect absorber with that gap, a film's efficiency would be 29.7%.", "The remaining notes are on the crystal's structure and ground state.", "The crystal's relaxation began in space group Cm with 13 atoms in the primitive cell, and didn't keep that symmetry.", "Another structure of this formula, one from the Materials Project in space group P1 too but with its atoms arranged differently, lies 29 meV per atom below the crystal.", "Its opposed Ti moments are equal, as in an antiferromagnet, and it counts as ferrimagnetic only because no symmetry relates their sites.", "Against the structure on which the magnetic orders were first compared, the lowest one's relaxation shifts atoms by up to 0.08 Å."]}, "run_times": {"this_property": ["HSE06 single point with band energies (26 atoms, 36 k-points, bands at 8 k-points, spin-polarised): 3.7 min on 16 vCPUs (AMD EPYC).", "r²SCAN+U single point with independent-particle optics, 2 runs (26 atoms, 150 k-points, spin-polarised): 4.2 min (1 k-point for the optics, 73 empty bands) and 59 min (111 empty bands) on 16 vCPUs (AMD EPYC).", "Together these used 18 vCPU-hours."]}}